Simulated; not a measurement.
{"formula": "Hf6PtSn2", "space_group": "P-62m", "property": "orbital make-up of the electronic states", "method": {"name": "r²SCAN, with Löwdin's projections of the states", "program": "our DFT code", "known_error": "In our tests on 61 crystals, our DFT code and VASP agreed within 0.05 eV on a centre and 1 point on a share nine times in ten, but another choice of orbitals often changes a share by 10 to 60% of itself, and typically moves a centre by 0.1 eV, or by 0.3 for an early metal's d and 0.7 for a metal's p."}, "notes": ["Our DFT code projects the states on free atoms' orbitals, made orthogonal by Löwdin's method, and our own script averages over energy, so counts and shares are approximate.", "A shell's centre is the mean energy of the middle 80% of its filled states, over all its element's atoms, and its marks are the means around their 10% and 90% points. Its count includes its share of the bonds, so a formally empty shell has one too.", "Energies are from the Fermi level, and states are counted down to −12 eV, or −17 for Hf 5d, Sn 5s and Sn 5p. A shell may have gaps between its marks, so its centre is a mean and needn't be a level. Weight in a distant band can pull a mark far out, and the centre too.", "Densities of states are of both spins, and are converged to about 5%, except beside narrow peaks and in dips. Those at the Fermi level are averaged over about 0.1 eV, so beside a steep edge they take in its tail.", "The rest of the states lies in shells that aren't named, such as most elements' outer s, or in no orbital, as between the atoms. Most metals' empty p shells aren't projected on, so their neighbours' counts and shares take in part of that weight.", "These states are calculated without spin–orbit coupling, which would split Hf 5d, Pt 5d and Sn 5p."], "structure": {"cell": {"a": 7.927, "c": 3.517}, "sites": [["Hf", "3f", 0.3978, 0, 0], ["Hf", "3g", 0.7448, 0, 0.5], ["Pt", "1a", 0, 0, 0], ["Sn", "2d", "1/3", "2/3", 0.5]], "relaxed_in": "r²SCAN", "starting_structure": "a calculated one, made by putting other elements into a structure from the Materials Project or the Crystallography Open Database and relaxing it with the learned potential PET-OMat"}, "values": {"filled_shells": {"Hf 5d": {"electrons_per_atom": 3.1, "centre_eV": -1.87, "lower_mark_eV": -5.3, "upper_mark_eV": -0.3}, "Pt 5d": {"electrons_per_atom": 8.7, "centre_eV": -4.64, "lower_mark_eV": -5.2, "upper_mark_eV": -3.2}, "Sn 5s": {"electrons_per_atom": 1.3, "centre_eV": -8.14, "lower_mark_eV": -9.4, "upper_mark_eV": -4.6}, "Sn 5p": {"electrons_per_atom": 3.0, "centre_eV": -3.06, "lower_mark_eV": -5.4, "upper_mark_eV": -1.1}}, "states_at_the_fermi_level_per_eV_per_atom": 0.59, "mean_states_per_eV_per_atom_in_ranges_from_the_fermi_level": {"−1.5 to 0 eV": 0.92, "−0.3 to 0 eV": 0.7, "0 to 0.3 eV": 0.57, "0 to 1.5 eV": 0.58}, "shares_at_the_fermi_level_percent": {"Hf 5d": 82, "Sn 5p": 7, "Pt 5d": 3, "the rest": 8}, "states_at_the_fermi_level_per_eV_per_atom_of_its_element": {"Hf 5d": 0.73, "Pt 5d": 0.16, "Sn 5s": 0.009, "Sn 5p": 0.18}}, "ground_state": {"method": "r²SCAN", "program": "our DFT code", "energy_above_hull_meV_per_atom": 0, "magnetic_order": "none"}, "notes_on_the_results": {"notes": ["Within 1.5 eV of the Fermi level the density of states, per eV and atom and averaged over about 0.1 eV, is highest (1.34) at −0.85 eV. It stays above half of that from −1.08 to −0.12 eV. Within 1.5 eV of the Fermi level it is lowest (0.47) at +1.00 eV."]}, "run_times": {"this_property": ["Our DFT code, r²SCAN single point with density of states (9 atoms, 250 k-points, 1,900-point k-mesh for the density of states): 32 s on 16 vCPUs (AMD EPYC)."]}}